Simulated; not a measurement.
{"formula": "C5H9FN2O3", "space_group": "P2_12_12_1", "property": "refractive index and optical absorption", "method": {"name": "r²SCAN+rVV10 by independent particles, moved to HSE06's gap, without excitons, local fields, phonons or spin–orbit coupling", "program": "dft", "known_error": "In our tests on three crystals of molecules or rare-gas atoms the refractive index was 6 to 9% too high, partly because their relaxed cells are denser than the measured ones."}, "notes": ["Local fields, which are strong in a molecule or a molecular ion, would lower the index most along its bonds, and can halve the birefringence, though they hardly changed a carbonate's.", "The onsets rest on HSE06's gap, which is too narrow in such crystals, and leave out excitons, which lower a real edge and so take back much of that error, or reverse it. In our two tests, that gap lay 0.3 and 0.4 eV above the measured edge of absorption.", "Coordinates of k are in the reciprocal axes of the conventional cell.", "The remaining notes are on the crystal's structure and ground state.", "In a crystal of molecules, the gap in r²SCAN+rVV10 was typically 35 to 45% narrower than by G₀W₀ in our tests."], "structure": {"cell": {"a": 4.975, "b": 9.073, "c": 15.956}, "sites": [["C", "4a", 0.0632, 0.1067, 0.4108], ["C", "4a", 0.0873, 0.0451, 0.4985], ["C", "4a", 0.1456, 0.8302, 0.7378], ["C", "4a", 0.1473, 0.0497, 0.2564], ["C", "4a", 0.1634, 0.9954, 0.3473], ["H", "4a", 0.0543, 0.592, 0.2564], ["H", "4a", 0.0289, 0.8494, 0.2092], ["H", "4a", 0.0406, 0.8957, 0.3529], ["H", "4a", 0.1173, 0.4608, 0.9036], ["H", "4a", 0.1257, 0.1294, 0.7133], ["H", "4a", 0.13, 0.0347, 0.8631], ["H", "4a", 0.1758, 0.21, 0.4075], ["H", "4a", 0.189, 0.9523, 0.138], ["H", "4a", 0.1798, 0.4745, 0.4865], ["O", "4a", 0.051, 0.3585, 0.8077], ["O", "4a", 0.1831, 0.9712, 0.0283], ["O", "4a", 0.1907, 0.7076, 0.7733], ["N", "4a", 0.1348, 0.5099, 0.9612], ["N", "4a", 0.1893, 0.9212, 0.2007], ["F", "4a", 0.2072, 0.6401, 0.107]], "relaxed_in": "r²SCAN+rVV10", "starting_structure": "a measured one from the Crystallography Open Database"}, "values": {"refractive_index_at_long_wavelengths": 1.55, "electronic_permittivity": 2.4, "refractive_index_at_589_nm": 1.56, "refractive_index_at_589_nm_by_polarisation": {"along a": 1.62, "along b": 1.52, "along c": 1.55}, "birefringence_at_long_wavelengths": 0.1, "birefringence_at_589_nm": 0.107, "abbe_number": 60, "onset_of_direct_absorption_at_1_per_μm_eV": 6.53, "onset_above_band_gap_eV": 0.22, "onset_of_direct_absorption_at_10_per_μm_eV": 7.08, "direct_absorption_at_589_nm_per_μm": 0, "efficiency_of_an_ideal_solar_cell_0.5_μm_thick_by_direct_absorption_percent": 0.0}, "ground_state": {"method": "r²SCAN+rVV10", "program": "dft", "energy_above_hull_meV_per_atom": 164, "magnetic_order": "none"}, "notes_on_the_results": {"notes": ["Every transition is moved up by 1.26 eV, which makes the least direct gap 6.31 eV, as in HSE06. That is also its band gap.", "The transition across r²SCAN+rVV10's least direct gap, at a point near k = (0, 0.17, 0), is forbidden or nearly so: its Kane energy 2|p|²/m is under 0.01 eV. The first transition at that point whose mean Kane energy is 1 eV or more lies 0.69 eV higher.", "Some polarisation reaches 1 per μm at 6.42 eV, and at 6.81 eV all of them do, a spread of 0.39 eV. By axis, it is first reached at 6.64 eV along a, 6.81 eV along b and 6.42 eV along c.", "Up to 13 eV, the mean ε₂, smoothed by 0.1 eV, has 5 peaks, of which the lowest in energy and the most prominent are 1.7 at 7.4 eV, 2.3 at 7.9 eV, 1.3 at 9.6 eV and 1.7 at 10.9 eV."]}, "run_times": {"this_property": ["HSE06 single point with band energies (80 atoms, 8 k-points, bands at 6 k-points): 53 s on 32 vCPUs (Intel Xeon).", "r²SCAN+rVV10 single point with independent-particle optics (80 atoms, 30 k-points, 310 bands, k·p interpolation between the k-points): 96 s on 16 vCPUs (Intel Xeon).", "r²SCAN+rVV10 single point with independent-particle optics (80 atoms, 30 k-points, 1 k-point for the optics, 125 empty bands): 91 s on 16 vCPUs (Intel Xeon).", "Together these used 78 vCPU-minutes."]}}